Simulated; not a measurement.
{"formula": "CsCaBr3", "space_group": "Pm-3m", "property": "refractive index and optical absorption", "method": {"name": "r²SCAN+rVV10 by independent particles, moved to HSE06's gap, without excitons, local fields, phonons or spin–orbit coupling", "program": "dft", "known_error": "In our tests on 54 crystals with direct gaps over 1.2 eV, it missed the refractive index measured below the gap by 3% on average, while Abbe numbers were about a quarter too high, and absorption near the edge was often only half the measured."}, "notes": ["The onsets rest on HSE06's gap, which is too narrow in such halides, and leave out excitons, which lower a real edge and so take back part of that error. In our tests on five, that gap lay from 1.5 eV under the measured edge of absorption to 0.3 above it.", "The remaining notes are on the crystal's structure and ground state.", "The gap of a halide in r²SCAN+rVV10 is typically 25 to 35% too narrow, by our tests."], "caution": "Some of these results are doubtful; see the notes after them.", "values": {"refractive_index_at_long_wavelengths": 1.74, "electronic_permittivity": 3.02, "refractive_index_at_589_nm": 1.77, "abbe_number": 35, "onset_of_direct_absorption_at_1_per_μm_eV": 5.99, "onset_above_band_gap_eV": 0.27, "onset_of_direct_absorption_at_10_per_μm_eV": 6.26, "direct_absorption_at_589_nm_per_μm": 0, "efficiency_of_an_ideal_solar_cell_0.5_μm_thick_by_direct_absorption_percent": 0.0}, "structure": {"cell": {"a": 5.656}, "sites": [["Cs", "1a", 0, 0, 0], ["Ca", "1b", 0.5, 0.5, 0.5], ["Br", "3c", 0, 0.5, 0.5]], "relaxed_in": "r²SCAN+rVV10", "starting_structure": "a calculated one from the Materials Project"}, "ground_state": {"method": "r²SCAN+rVV10", "program": "dft", "energy_above_hull_meV_per_atom": 0, "magnetic_order": "none"}, "notes_on_the_results": {"notes": ["Every transition is moved up by 0.54 eV, which makes the least direct gap 5.97 eV, as in HSE06. The band gap in HSE06 is 5.72 eV, and without phonons nothing is absorbed between the two.", "The transition across r²SCAN+rVV10's least direct gap, at Γ, is allowed: its Kane energy 2|p|²/m is 8.96 eV, as a mean over polarisations. That is summed over the 3 transitions within about 0.03 eV of the lowest. Another strong transition lies only 0.08 eV higher, and isn't counted.", "Up to 13 eV, the mean ε₂, smoothed, has peaks of 5.6 at 7.2 eV, 5.0 at 9.2 eV and 2.3 at 12.6 eV.", "Spin–orbit coupling, which is left out, narrows the band gap by 0.10 eV, and may move the onsets by as much."]}, "run_times": {"this_property": ["HSE06 single point (5 atoms, 32 k-points): 9 s on 16 vCPUs (AMD EPYC).", "r²SCAN+rVV10 single point with independent-particle optics, 2 runs (5 atoms, 5×5×5 k-mesh): 6 s (1 k-point for the optics, 22 empty bands) and 21 s (37 empty bands) on 4 vCPUs (AMD EPYC).", "Together these used 4.2 vCPU-minutes."]}}